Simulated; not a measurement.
{"formula": "CaCoGe2", "space_group": "Cmcm", "property": "relaxed structure and formation energy", "method": {"name": "r²SCAN", "program": "dft", "known_error": "On alloys and other crystals with few anions or none in our tests, it missed measured formation enthalpies by 0.05 eV per atom and volumes by 1.5% on average. Its competing phases and elements may have used any of our builds. Put on one zero, their energies agreed within 0.13 meV per atom in nine of ten, but about one magnetic run in fifty ended in another state."}, "notes": ["A learned potential took the relaxation's first steps, and DFT finished it. No distortion of lower symmetry was looked for, except any that an order of spins or orbitals brings, so the crystal may be unstable against one.", "The hull is built from a list of measured and predicted phases of these elements, in the same method. Most of those were relaxed by a learned potential and then loosely by DFT, which in a few left the potential's cell as it was.", "In our tests the cohesive energies of 22 transition metals missed by 0.4 eV per atom on average, and a compound carries its elements' errors in proportion.", "The states at the Fermi level are averaged over about 0.1 eV.", "A label such as Ge1 counts that element's sites, in the structure's order.", "The formation energy is relative to fcc Ca, ferromagnetic fcc Co (lower in r²SCAN than its usual form) and diamond Ge.", "Our list of phases has no other structure of this formula, so none was compared.", "r²SCAN puts the magnetic metals Cr, Fe and Co too low in energy beside many of their compounds, so one that has been made can seem unstable, most of all where that element is among its competing phases. In our tests, the formation energies of CoSb, Co₂P, Zr₂Co, HfCo₂, FeGe, FeSi and Cr₃Si lay about 0.1 to 0.2 eV per atom above measured ones, but those of Pt's alloys with Cr or Fe (CrPt₃, FePt, FePt₃ and Fe₃Pt) lay about as far below."], "values": {"formation_energy_eV_per_atom": -0.415, "energy_above_hull_meV_per_atom": 44, "cohesive_energy_eV_per_atom": 4.06, "band_gap_eV": 0.0, "states_at_fermi_level_per_eV_per_atom": 0.55, "unenhanced_sommerfeld_coefficient_mJ_per_K2_per_mol_of_atoms": 1.3, "density_g_per_cm3": 5.59, "volume_Å3_per_atom": 18.13, "magnetic_order": "none", "dimensions_of_bonding": 3, "is_polar": false, "nearest_neighbours_Å": {"Co–Ge": 2.27, "Ca–Ge": 3.11}, "neighbours": {"Ca": "10 Ge at 3.11 to 3.32 Å and 4 Co at 3.20 Å", "Co": "5 Ge (1 at 2.27, 2 at 2.34 and 2 at 2.41 Å) and 4 Ca at 3.20 Å", "Ge1": "1 Co at 2.27 Å, 2 Ge at 2.54 Å and 6 Ca (4 at 3.13 and 2 at 3.32 Å)", "Ge2": "4 Co (2 at 2.34 and 2 at 2.41 Å), 4 Ge at 2.96 Å and 4 Ca (2 at 3.11 and 2 at 3.20 Å)"}, "shortest_distances_of_other_pairs_Å": {"Co–Co": 3.72}, "lowest_mixture_of_other_formulas": [{"formula": "CaCo2Ge2", "space_group": "I4/mmm", "share_of_atoms": 0.625, "formation_energy_eV_per_atom": -0.398, "structure_is_from": "the Materials Project"}, {"formula": "CaGe2", "space_group": "R-3m", "share_of_atoms": 0.375, "formation_energy_eV_per_atom": -0.56, "structure_is_from": "the Materials Project"}], "energy_above_that_mixture_meV_per_atom": 44}, "structure": {"cell": {"a": 4.274, "b": 16.619, "c": 4.084}, "sites": [["Ca", "4c", 0, 0.1077, 0.25], ["Co", "4c", 0, 0.3178, 0.25], ["Ge", "4c", 0, 0.4544, 0.25], ["Ge", "4c", 0, 0.7508, 0.25]], "relaxed_in": "r²SCAN", "before_relaxation": {"source": "a calculated one from the Alexandria database", "space_group": "Cmcm", "cell": {"a": 4.288, "b": 16.786, "c": 4.136}, "sites": [["Ca", "4c", 0, 0.1078, 0.25], ["Co", "4c", 0, 0.3177, 0.25], ["Ge", "4c", 0, 0.4544, 0.25], ["Ge", "4c", 0, 0.7509, 0.25]]}}, "notes_on_the_results": {"notes": ["The relaxed crystal is itself among the listed phases, one built by analogy with a form of CaNiGe₂.", "No lower state came from starting with parallel or opposed spins."]}, "run_times": {"relaxation_and_ground_state": ["The learned potential PET-OMat, first guess at the structure, which DFT may not use (8 atoms): 8 s on 4 vCPUs (Intel Xeon).", "r²SCAN single point, 8 runs (8 atoms): from 15 s (280 k-points, light settings) to 51 s (280 k-points, spin-polarised, light settings) on 4 vCPUs (Intel Xeon), summing to 3.5 min.", "r²SCAN single point, 4 runs (16 atoms, spin-polarised, light settings): from 10 s (140 k-points) to 25 s (144 k-points) on 16 vCPUs, summing to 64 s.", "r²SCAN relaxation (8 atoms, 270 k-points, 6 steps): 6 s on 16 vCPUs (AMD EPYC).", "r²SCAN single point with band energies (8 atoms, 320 k-points, bands at 262 k-points): 6 s on 16 vCPUs (AMD EPYC).", "Together these used 35 vCPU-minutes."]}}